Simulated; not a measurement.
{"formula": "SrCa3Si2", "space_group": "Pmc2_1", "property": "spin–orbit splittings at the band edges", "method": {"name": "r²SCAN with spin–orbit coupling", "program": "dft", "known_error": "In our tests on 11 semiconductors with no atom heavier than tellurium, r²SCAN's split-off energies were typically 5% under the measured ones (in Carrier and Wei, arXiv:cond-mat/0403409), while its gaps are usually too narrow, and its spin splittings have had only one test against measurement (Sakano et al., arXiv:1205.3005)."}, "notes": ["The bands, and so the gap, were made self-consistent with spin–orbit coupling, with no atom moved.", "Coordinates of k are in the reciprocal axes of the conventional cell."], "values": {"r²SCAN_gap_without_the_coupling_eV": 0.65, "r²SCAN_gap_with_the_coupling_eV": 0.64, "valence_top_at": "near k = (0.03, 0, 0)", "conduction_bottom_at": "Γ", "valence_spin_splitting_meV": 4, "valence_spin_splitting_coefficient_α_eV_Å": 0.07, "conduction_spin_splitting_meV": 0, "conduction_spin_splitting_coefficient_α_eV_Å": "under 0.05"}, "structure": {"cell": {"a": 4.876, "b": 9.045, "c": 7.881}, "sites": [["Sr", "2a", 0, 0.0704, 0], ["Ca", "2a", 0, 0.3294, 0.3695], ["Ca", "2b", 0.5, 0.1801, 0.6691], ["Ca", "2b", 0.5, 0.4265, 0.043], ["Si", "2a", 0, 0.357, 0.7565], ["Si", "2b", 0.5, 0.1485, 0.28]], "relaxed_in": "r²SCAN", "starting_structure": "a calculated one from the Alexandria database"}, "ground_state": {"method": "r²SCAN", "program": "dft", "energy_above_hull_meV_per_atom": 6, "magnetic_order": "none"}, "notes_on_the_results": {"notes": ["Without the coupling, neither edge is a threefold level that lies clear of the other bands, so no split-off energy is given.", "Spins at the valence edge: the band's two branches lie 3.7 meV apart. The edge lies 0.040 Å⁻¹ from Γ, where time reversal makes them meet, and 2.0 meV higher than the band there. Near Γ they part by 2αk, with a linear coefficient α of 0.07 eV Å along [1 0 0] and next to nothing across it. The spins keep mostly to one axis, along [0 1 0]. Their component along it makes up 97% of their squared length, with each direction of k weighted by its splitting squared. Rashba's pattern makes up 33% of the spins' squared length, with the same weights.", "Spins at the conduction edge: the band's two branches lie within 1 meV of each other. Near Γ they have no splitting that is linear in k, or one with a coefficient under 0.05 eV Å. The fit gives about 0.015, which is too small to be resolved here.", "The remaining notes are on the crystal's structure and ground state.", "At its size, the gap in r²SCAN is typically 20 to 40% too narrow, by our tests, and can be under half the real one."]}, "run_times": {"this_property": ["r²SCAN+SOC single point with band energies (12 atoms, 54 k-points, with a search for the band edges over many further k-points): 38 s on 16 vCPUs (AMD EPYC)."]}}